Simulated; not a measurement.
{"formula": "RbPbMnCl5", "space_group": "C2/c", "property": "band gap", "method": {"name": "HSE06, without phonons or spin–orbit coupling, but for the values that name the coupling", "program": "dft", "known_error": "In our tests on 44 magnetic insulators of 3d metals, HSE06 missed the measured gap, mostly an edge of absorption, by 0.7 eV on average, and was usually too wide."}, "notes": ["Excitations within a partly filled d shell can absorb light far below this gap.", "That is with the moments along c, and is only an estimate, since a magnet's band edges may be other states in the two methods.", "Coordinates of k are in the reciprocal axes of the conventional cell.", "The remaining notes are on the crystal's structure and ground state.", "r²SCAN+U+rVV10 can choose the wrong magnetic order, or give one to a crystal that really has none."], "values": {"band_gap_eV": 4.61, "gap_type": "indirect", "valence_top_at": "zone-boundary point k = (0, 1, 0)", "conduction_bottom_at": "Γ", "least_direct_gap_eV": 4.71, "least_direct_gap_at": "Γ", "band_gap_with_spin_orbit_eV": 4.0, "sizes_of_the_largest_moments_within_atomic_spheres_μB": {"Mn": 4.35}}, "structure": {"cell": {"a": 9.021, "b": 12.526, "c": 9.805, "beta": 112.68}, "sites": [["Rb", "4e", 0, 0.3559, 0.25], ["Pb", "4a", 0, 0, 0], ["Mn", "4e", 0, 0.6846, 0.25], ["Cl", "4e", 0, 0.1038, 0.25], ["Cl", "8f", 0.125, 0.2085, 0.6263], ["Cl", "8f", 0.1712, 0.4276, 0.9443]], "relaxed_in": "r²SCAN+U+rVV10 (U = 1.7 eV on Mn)", "starting_structure": "a calculated one from the Alexandria database"}, "ground_state": {"method": "r²SCAN+U+rVV10", "program": "dft", "energy_above_hull_meV_per_atom": 86, "band_gap_eV": 4.02, "band_gap_with_spin_orbit_eV": 3.4, "magnetic_order": "antiferromagnetic"}, "notes_on_the_results": {"notes": ["The gap with spin–orbit coupling is HSE06's, less the 0.61 eV that the coupling takes from the gap in r²SCAN+U+rVV10 on this structure."]}, "run_times": {"this_property": ["HSE06 single point with band energies (16 atoms, 12 k-points, bands at 4 k-points, spin-polarised): 37 s on 16 vCPUs (AMD EPYC)."]}}